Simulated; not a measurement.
{"formula": "Mg2Au3Ga2", "space_group": "C2/m", "property": "optical response and colour of a metal", "method": {"name": "r²SCAN", "program": "dft", "known_error": "In our tests on 21 metals, its reflectance near 633 nm missed the measured one by 4 percentage points in the median, but by 19 to 28 in copper, TiN and AuAl₂, and in an earlier test by 38 in VN."}, "notes": ["The spectrum is that of independent particles, without local fields or spin–orbit coupling. The free electrons' damping isn't calculated, but taken as 0.1 eV. The transitions between bands are smeared by 0.1 eV, and their lifetimes, which would smooth peaks and dips, are left out.", "A reflectance is a flat surface's at normal incidence, and the colour is that of its mirror reflection in daylight. They and ε are means over polarisations. The film is free-standing and has that mean ε, and the sunlight is AM1.5G. The sphere is far smaller than the wavelength, and a value for a range is a mean over photon energy. The dip is the lowest clear local minimum from 390 to 750 nm, and its place is only rough.", "r²SCAN puts the filled d bands of Au too high, so any transitions from them begin too low, in a true metal by some tenths of an eV.", "The lowest plasmon is taken as the first energy at which ε₁ rises through zero with an ε₂ under 2, or under 5 if that zero is sharp. The strongest peak of energy loss can lie far higher. Over 8 eV ε₁ often grazes zero, so the plasmon can be many eV wide, and another zero could have counted. Its energy hasn't been tested against measurement."], "values": {"unscreened_plasma_energy_of_free_electrons_eV": 5.78, "least_unscreened_plasma_energy_over_polarisations_eV": 3.62, "polarisation_of_plasmon_and_onset": "in the direction in which the crystal conducts best", "lowest_plasmon_eV": 11.5, "interband_onset_eV": null, "reflectance_percent": {"450 nm": 64, "550 nm": 60, "633 nm": 62, "650 nm": 62}, "permittivity_at_633_nm": {"ε1": -2.9, "ε2": 20}, "dip_in_reflectance": {"wavelength_nm": 560, "reflectance_percent": 59}, "interband_ε2": {"0.5 eV": 48, "0.75 eV": 52, "1 eV": 49, "1.25 eV": 28, "1.5 eV": 19, "2 eV": 20, "3 eV": 15, "5 eV": 4.0}, "plasmonic_quality_−ε1/ε2_at_633_nm": 0.15, "colour_CIELAB": {"L*": 82, "a*": 2, "b*": -4, "C*": 4}, "sunlight_absorbed_by_an_opaque_piece_percent": 33, "daylight_through_a_10_nm_film_percent": 20, "width_of_hyperbolic_range_eV": 0.0, "absorption_of_a_small_sphere_in_water_um2_per_um3": {"400 to 700 nm": 12, "700 to 1350 nm": 4.0}, "mean_interband_ε2_from_800_to_2500_nm": 39}, "structure": {"cell": {"a": 8.081, "b": 4.323, "c": 8.355, "beta": 116.49}, "sites": [["Mg", "4i", 0.1026, 0, 0.383], ["Au", "2a", 0, 0, 0], ["Au", "4i", 0.2837, 0, 0.7461], ["Ga", "4i", 0.3616, 0, 0.1626]], "relaxed_in": "r²SCAN", "starting_structure": "a calculated one from the Alexandria database"}, "ground_state": {"method": "r²SCAN", "program": "dft", "energy_above_hull_meV_per_atom": 90, "magnetic_order": "none"}, "notes_on_the_results": {"notes": ["The free electrons' plasma energy is 5.78 eV (7.2 along a, 6.0 along b and 3.6 perpendicular to the ab plane). The plasmon is given for light polarised in the direction in which the crystal conducts best. With the transitions between bands, the lowest plasmon lies at 11.50 eV, where that polarisation's ε₁ rises through zero and ε₂, with the free electrons' part, is 1.4.", "Up to 8 eV, the mean ε₂ of the transitions between bands has a local peak of 23 at 2.4 eV. For light polarised in the direction in which the crystal conducts best, the ε₂ of the transitions between bands is already over 1 at 0.3 eV, the lowest energy that is looked at, so no onset is given. A clear window, in which it stays under 1 just above the plasmon, is looked for only where the plasmon lies under 5 eV.", "At 633 nm, by axis, ε is −17 + 14i at 5° from a, −0.50 + 20i along b and 9.0 + 26i nearly perpendicular to the ab plane. Depending on the polarisation, the reflectance runs from 54 to 76%, a contrast of 22 points.", "The absorption of a small sphere of it in water has no strong, clear peak between 0.5 and 5 eV, but rises to 137 μm² per μm³ by 5 eV. The sphere's plasmon needs ε₁ near −3.5 and a small ε₂.", "From 0.61 eV to 2.55 eV, ε₁ is negative for one polarisation and positive for another. But to count as hyperbolic it has to be larger in size than ε₂ in both, and no such range is 0.05 eV wide. Within that stretch it comes nearest at 1.60 eV, where ε is −33 + 18i at 8° from a and 13 + 20i nearly perpendicular to the ab plane."]}, "run_times": {"this_property": ["r²SCAN single point with independent-particle optics (7 atoms, 500 k-points, 92 bands, k·p interpolation between the k-points): 1.8 min on 4 vCPUs (AMD EPYC)."]}}